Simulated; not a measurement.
{"formula": "Ce2WMoN6", "space_group": "P2_1/c", "property": "electric field gradients and quadrupole couplings", "method": {"name": "r²SCAN", "program": "dft", "known_error": "In our tests on 74 crystals, 83 quadrupole couplings of various elements lay typically 10% from the measured ones, and within 25% four times in five, though small ones can be far off."}, "notes": ["The gradients are for atoms at rest. Vzz is the tensor's principal value of largest size. A coupling is the size of eQVzz/h, for the isotope's tabulated quadrupole moment Q (Stone, IAEA, INDC(NDS)-0833, 2021). A site's number counts its element's sites in the structure's order.", "Spin–orbit coupling is left out, which can move the gradients at and beside Ce and W. In our tests it moved some heavy elements' by next to nothing, and Bi's in Bi₂Se₃ by over half.", "We haven't compared a gradient at W with measurement, so the known error doesn't cover it.", "The remaining notes are on the crystal's structure and ground state.", "r²SCAN leaves the 4f electron of trivalent Ce at the Fermi level, which can make an insulator a metal. A partly filled 4f shell has several states in r²SCAN, and a calculation can end in one that is up to 0.1 eV per atom above the lowest."], "caution": "Some of these results are doubtful; see the notes after them.", "structure": {"cell": {"a": 5.509, "b": 5.599, "c": 9.593, "beta": 125.03}, "sites": [["Ce", "4e", 0.2468, 0.048, 0.7503], ["W", "2a", 0, 0, 0], ["Mo", "2d", 0.5, 0, 0.5], ["N", "4e", 0.1577, 0.2002, 0.4603], ["N", "4e", 0.2606, 0.6984, 0.46], ["N", "4e", 0.326, 0.0177, 0.2492]], "relaxed_in": "r²SCAN", "starting_structure": "a calculated one from the Alexandria database"}, "values": {"sites": {"Ce": {"Vzz_1e21_V_per_m2": null}, "W": {"Vzz_1e21_V_per_m2": -6.87, "asymmetry": 0.34}, "Mo": {"Vzz_1e21_V_per_m2": -3.6, "asymmetry": 0.29, "isotope": "95Mo", "quadrupole_coupling_size_MHz": 1.92, "highest_NQR_line_MHz": 0.566}, "N1": {"Vzz_1e21_V_per_m2": 1.92, "asymmetry": 0.75, "Vzz_axis": "at 89° to its shortest bond (to W)", "isotope": "14N", "quadrupole_coupling_size_MHz": 0.948, "highest_NQR_line_MHz": 0.889}, "N2": {"Vzz_1e21_V_per_m2": 1.93, "asymmetry": 0.78, "Vzz_axis": "at 85° to its shortest bond (to W)", "isotope": "14N", "quadrupole_coupling_size_MHz": 0.954, "highest_NQR_line_MHz": 0.901}, "N3": {"Vzz_1e21_V_per_m2": -1.71, "asymmetry": 0.65, "Vzz_axis": "towards a neighbouring W", "isotope": "14N", "quadrupole_coupling_size_MHz": 0.843, "highest_NQR_line_MHz": 0.77}}}, "ground_state": {"method": "r²SCAN", "program": "dft", "energy_above_hull_meV_per_atom": 1, "magnetic_order": "none"}, "notes_on_the_results": {"notes": ["In 10²¹ V/m², Vzz comes out as +10.9 (asymmetry 0.71) at Ce. That isn't given as a value, since the f shell may be partly filled, and this calculation can't be relied on for which of its orbitals are filled.", "By Löwdin's projections, N1's p orbital along the axis of Vzz holds 1.32 electrons, and the two across it 1.39 each on average; N2's p orbital along the axis of Vzz holds 1.32 electrons, and the two across it 1.39 each on average; N3's p orbital along the axis of Vzz holds 1.42 electrons, and the two across it 1.34 each on average. These counts move charge from anions to cations, so they compare only between sites with like neighbours, and to about 0.03 electron. In our tests an imbalance of under 0.2 electron followed the gradient poorly.", "At W and Mo, a coarser mesh of k-points may change the gradient by up to a quarter, or by 0.04 × 10²¹ V/m² where it is small."]}, "run_times": {"this_property": ["r²SCAN single point with electric field gradients, 2 runs (20 atoms): 41 s (378 k-points) and 50 s (768 k-points) on 16 vCPUs (AMD EPYC).", "r²SCAN single point (20 atoms, 378 k-points): 35 s on 16 vCPUs (AMD EPYC).", "Together these used 34 vCPU-minutes."]}}